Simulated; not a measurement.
{"film": "amorphous InGaZnO₄ of low density (5.24 g/cm³)", "defect": "an oxygen vacancy", "method": "Plane-wave PAW DFT in VASP 6.6.1, with the potentials In_d, Ga_d_GW, Zn, O and H, at 450 eV, in a periodic amorphous cell of about 72 metal atoms, made self-consistent at the one k-point (¼, ¼, ¼). Each run begins with a rough one in PBEsol, which in a charged cell gives a BRMIX warning, as it starts from neutral atoms. Every run is a single point at a structure that r²SCAN relaxed in our DFT code, in a cell that a learned potential had quenched. A defect's structure is a minimum from a search about one site. It needn't be the lowest there, nor its charge the stable one. The cell has one defect for about 100 O, and a uniform background cancels any charge. Its O are matched to the perfect film's by the least movement, which also names any vacant site, and a distance from the defect is from the nearest of that site and its H. r²SCAN and LAK are meta-GGAs, and HSE06 is a screened hybrid. A hyperfine coupling, as ESR or ENDOR sees it, is between the cell's one unpaired electron and a nucleus, with the atoms at rest, scalar relativity and no spin–orbit coupling. It has an isotropic (Fermi contact) part and a dipolar one, and its principal values include both. The core's polarisation is included for O, and left out for the metals. The nuclear g-factors are 5.586 for ¹H, −0.758 for ¹⁷O, 1.231 for ¹¹⁵In, 1.344 for ⁶⁹Ga and 0.350 for ⁶⁷Zn, from PySCF's table. An atom's spin is that within its own sphere, so the atoms' spins add up to less than one, and H's small sphere holds only about 37% of a neutral H atom's. The spread is the share of the atoms over which the spin lies, by the participation ratio of their spins' sizes. The pattern's standard deviation is that in field of all the ESR lines together, resolved splittings included, from the couplings of all the cell's In, Ga and H, taken as those isotopes, over all directions, at a g of 2 and in a much greater field. It isn't one line's width, and where one nucleus gives most of it, ESR may see separate lines. In, Ga and Zn count as bonded to O within 2.65, 2.35 and 2.5 Å, and to H within 2.45, 2.2 and 2.25, and H to O within 1.3.", "film's_making": "The film is modelled by 8 cubic, periodic and stoichiometric cells of 168 atoms, with no surface and no hydrogen of their own. A learned potential cooled each from a melt, at 10 K/ps from 1,900 to 700 K, in a swollen box that it then released, which left it less dense, with wider voids. r²SCAN relaxed the cells to zero pressure, though a cube keeps a shear stress of about 1 GPa, and aged them: it put a vacancy (neutral, and +2) or a proton at each O, or a hydride beside each metal atom, relaxed, undid that and relaxed again, and kept any form that was over 0.04 eV lower with no O–O or metal–metal bond. A wider search can still find lower ones. A sputtered or ALD film isn't made so, and its structure may differ.", "known_errors": "Such a form is almost never the stable one, and many sites have none. Of about 2,100, 99% lay over the mean of the two neighbouring charges in HSE06, and a neutral H atom by 1.7 to 3.2 eV. In eight small radicals in r²SCAN, each element's largest principal values were on average within 3% of those of PySCF with all electrons. In another, whose spin lies in a p orbital of O, r²SCAN's isotropic part there was 50% too large, and HSE06's 4%. At a Zn with spin in its d shell, the core's term that is left out can exceed the isotropic coupling. In six defects' cells in r²SCAN, four k-points moved the largest isotropic coupling by at most 3%, though in three the gap closed, so a larger cell, which wasn't tried, might not hold the electron so. LAK's and HSE06's values are at r²SCAN's structure, and would differ at their own. No second code has repeated a film.", "lab_check": "Against the largest principal values at ten nuclei, of interstitial Zn in ZnSe, H in CaF₂, muonium in MgO and the radicals ZnH, GaO and InO, HSE06's median miss was 5%, with eight within 30%, which passes our bars of 15% and three quarters. r²SCAN's was 5%, and LAK's 6%. But the only Ga and In among them, in GaO and InO, were 46 and 68% too small in HSE06, 30 and 44% in r²SCAN, and 10 and 12% in LAK. We found no measured coupling of a vacancy, or in a film.", "series": "Hyperfine couplings: oxygen vacancies in amorphous InGaZnO₄ of low density (5.24 g/cm³)", "cell": {"name": "cell 8, site 117, from a later search", "atoms_with_no_defect": "In24 Ga24 Zn24 O96", "side_Å": 13.34, "film's_density_g/cm³": 5.24}, "charge": "+1", "metals_about_the_vacant_site_in_the_perfect_film": "InZn2", "electrons": "one more than O²⁻, OH⁻, H⁻ and H₂ need", "spin's_spread": {"r²SCAN": 0.045, "LAK": 0.046, "HSE06": 0.035}, "atom_with_the_most_spin_in_its_sphere": {"r²SCAN": "In 4", "LAK": "In 4", "HSE06": "In 4"}, "nuclei,_which_are_any_H_and_the_atoms_with_the_most_spin_or_contact_density": [{"nucleus": "¹¹⁵In of atom 4", "neighbours": "O at 2.16, 2.21, 2.30, 2.30 and 2.46 Å; nearest metal Zn at 3.11 Å", "from_the_defect_Å": 2.21, "in_the_perfect_film": "O at 2.05, 2.13, 2.16, 2.20 and 2.30 Å; nearest metal Ga at 3.07 Å", "moved_from_there_Å": 0.17, "spin_in_s,_p_and_d": {"r²SCAN": "0.125 0.056 0.004", "LAK": "0.131 0.059 0.001", "HSE06": "0.151 0.056 0.006"}, "isotropic_coupling_MHz": {"r²SCAN": 3881, "LAK": 3733, "HSE06": 4321}, "principal_values_MHz": {"r²SCAN": [3818, 3823, 4001], "LAK": [3666, 3673, 3861], "HSE06": [4253, 4258, 4453]}}, {"nucleus": "¹⁷O of atom 89", "neighbours_(and_how_many_O_each_metal_has)": "Zn at 2.00 Å (3 O), In at 2.19 Å (6 O), In at 2.30 Å (5 O), In at 2.41 Å (5 O)", "from_the_defect_Å": 2.95, "in_the_perfect_film": "In at 2.09 Å (6 O), In at 2.13 Å (5 O), In at 2.16 Å (5 O)", "moved_from_there_Å": 0.56, "spin_in_s,_p_and_d": {"r²SCAN": "0.013 0.066 0.000", "LAK": "0.013 0.070 0.000", "HSE06": "0.014 0.068 0.000"}, "isotropic_coupling_MHz": {"r²SCAN": -119, "LAK": -119, "HSE06": -128}, "principal_values_MHz": {"r²SCAN": [-106, -107, -145], "LAK": [-107, -107, -143], "HSE06": [-114, -115, -156]}}, {"nucleus": "¹⁷O of atom 164", "neighbours_(and_how_many_O_each_metal_has)": "Ga at 1.86 Å (4 O), Ga at 1.91 Å (4 O), In at 2.30 Å (5 O)", "from_the_defect_Å": 3.17, "in_the_perfect_film": "Ga at 1.85 Å (4 O), Ga at 1.89 Å (4 O), In at 2.30 Å (5 O)", "moved_from_there_Å": 0.08, "spin_in_s,_p_and_d": {"r²SCAN": "0.006 0.032 0.000", "LAK": "0.006 0.035 0.000", "HSE06": "0.006 0.032 0.000"}, "isotropic_coupling_MHz": {"r²SCAN": -51.3, "LAK": -52.0, "HSE06": -54.0}, "principal_values_MHz": {"r²SCAN": [-44.8, -45.0, -64.0], "LAK": [-45.5, -45.6, -64.9], "HSE06": [-47.3, -47.5, -67.2]}}, {"nucleus": "⁶⁷Zn of atom 62", "neighbours": "O at 1.88, 1.96 and 2.00 Å; nearest metal In at 3.02 Å", "from_the_defect_Å": 2.09, "in_the_perfect_film": "O at 1.86, 1.87 and 1.97 Å; nearest metal Zn at 2.83 Å", "moved_from_there_Å": 0.82, "spin_in_s,_p_and_d": {"r²SCAN": "0.006 0.008 0.013", "LAK": "0.004 0.007 0.016", "HSE06": "0.008 0.009 0.011"}, "isotropic_coupling_MHz": {"r²SCAN": 28.4, "LAK": 18.6, "HSE06": 31.3}, "principal_values_MHz": {"r²SCAN": [23.9, 28.2, 33.0], "LAK": [13.6, 18.4, 23.8], "HSE06": [27.1, 30.8, 36.0]}}, {"nucleus": "¹¹⁵In of atom 10", "neighbours": "O at 2.14, 2.16, 2.19, 2.22, 2.23 and 2.36 Å; nearest metal Ga at 3.00 Å", "from_the_defect_Å": 4.99, "in_the_perfect_film": "O at 2.09, 2.17, 2.19, 2.19, 2.23 and 2.38 Å; nearest metal Ga at 2.95 Å", "moved_from_there_Å": 0.22, "spin_in_s,_p_and_d": {"r²SCAN": "0.010 0.004 0.001", "LAK": "0.009 0.004 0.001", "HSE06": "0.010 0.004 0.001"}, "isotropic_coupling_MHz": {"r²SCAN": 312, "LAK": 261, "HSE06": 286}, "principal_values_MHz": {"r²SCAN": [307, 308, 320], "LAK": [256, 257, 270], "HSE06": [281, 281, 296]}}, {"nucleus": "¹¹⁵In of atom 0", "neighbours": "O at 2.00, 2.04, 2.13 and 2.15 Å; nearest metal Ga at 3.07 Å", "from_the_defect_Å": 5.13, "in_the_perfect_film": "O at 2.00, 2.05, 2.08, 2.18 and 2.65 Å; nearest metal Ga at 3.03 Å", "moved_from_there_Å": 0.11, "spin_in_s,_p_and_d": {"r²SCAN": "0.004 0.000 0.001", "LAK": "0.004 0.000 0.001", "HSE06": "0.004 0.000 0.001"}, "isotropic_coupling_MHz": {"r²SCAN": 131, "LAK": 113, "HSE06": 111}, "principal_values_MHz": {"r²SCAN": [130, 131, 132], "LAK": [112, 113, 115], "HSE06": [110, 111, 112]}}], "ESR_pattern's_standard_deviation_mT": {"whole": {"r²SCAN": 400.0, "LAK": 384.5, "HSE06": 444.8}, "without_the_nucleus_that_adds_most": {"r²SCAN": 37.5, "LAK": 31.3, "HSE06": 33.4}}, "run_times": ["r²SCAN single point with spin, and hyperfine couplings, in VASP (167 atoms): 2,494 s on 16 vCPUs (Intel Xeon).", "LAK single point with spin, and hyperfine couplings, in VASP (167 atoms): 2,419 s on 16 vCPUs (AMD EPYC).", "HSE06 single point with spin, and hyperfine couplings, in VASP (167 atoms): 2,819 s on 32 vCPUs (AMD EPYC)."]}